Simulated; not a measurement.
{"formula": "DyNiIn", "space_group": "P-62m", "property": "relaxed structure and formation energy", "method": {"name": "r²SCAN", "program": "our DFT code", "known_error": "On compounds of trivalent lanthanides with 4f in the core in our tests, it missed measured volumes by 1.5% and five formation enthalpies by 0.1 eV per atom on average. Its competing phases and elements may have used one too. Put on one zero, their energies agreed within 0.13 meV per atom in nine of ten, but about one magnetic run in fifty ended in another state."}, "notes": ["A learned potential took the relaxation's first steps, and DFT finished it. No distortion of lower symmetry was looked for, except any that an order of spins or orbitals brings, so the crystal may be unstable against one.", "The hull is built from a list of measured and predicted phases of these elements, in the same method. Most of those were relaxed by a learned potential and then loosely by DFT, which in a few left the potential's cell as it was.", "The states at the Fermi level are averaged over about 0.1 eV.", "A label such as Ni1 counts that element's sites, in the structure's order.", "Dy is calculated as trivalent, with its 4f electrons held in the core, so their moment and levels are left out. Its PAW file is pslibrary's, regenerated with an added f projector that was set by agreement with VASP.", "Holding 4f in the core leaves false steps in formation energy from one lanthanide to the next. The energy above the hull mostly cancels these steps. A frozen 4f shell overstates the lanthanides' contraction. In our r²SCAN tests against measured cells, insulators' volumes were typically 2% too large with Pr or Nd and 1 to 2% too small with Dy to Tm, against 0.5% too large with Y, La or Lu."], "caution": "Some of these results are doubtful; see the notes after them.", "values": {"formation_energy_eV_per_atom": -0.565, "energy_above_hull_meV_per_atom": 5, "band_gap_eV": 0.0, "states_at_fermi_level_per_eV_per_atom": 0.91, "unenhanced_sommerfeld_coefficient_mJ_per_K2_per_mol_of_atoms": 2.14, "density_g_per_cm3": 9.4, "volume_Å3_per_atom": 19.79, "magnetic_order_without_4f_moments": "none", "dimensions_of_bonding": 3, "is_polar": false, "nearest_neighbours_Å": {"Ni–In": 2.65, "Dy–Ni": 2.92}, "neighbours": {"Dy": "5 Ni (4 at 2.92 and 1 at 3.05 Å) and 6 In (2 at 3.11 and 4 at 3.26 Å)", "Ni1": "6 In at 2.65 Å and 3 Dy at 3.05 Å", "Ni2": "3 In at 2.81 Å and 6 Dy at 2.92 Å", "In": "4 Ni (2 at 2.65 and 2 at 2.81 Å), 6 Dy (2 at 3.11 and 4 at 3.26 Å) and 2 In at 3.26 Å"}, "shortest_distances_of_other_pairs_Å": {"Dy–Dy": 3.75, "Ni–Ni": 3.75}, "lowest_mixture_of_other_formulas": [{"formula": "Dy3Ni2In4", "space_group": "P-6", "share_of_atoms": 0.5, "formation_energy_eV_per_atom": -0.605, "structure_is_by_analogy": true}, {"formula": "Dy2Ni2In", "space_group": "Cmmm", "share_of_atoms": 0.278, "formation_energy_eV_per_atom": -0.57, "structure_is_from": "the Materials Project"}, {"formula": "DyNi2In", "space_group": "Pmma", "share_of_atoms": 0.222, "formation_energy_eV_per_atom": -0.493, "structure_is_by_analogy": true}], "energy_above_that_mixture_meV_per_atom": 5}, "structure": {"cell": {"a": 7.407, "c": 3.749}, "sites": [["Dy", "3f", 0.4114, 0, 0], ["Ni", "1a", 0, 0, 0], ["Ni", "2d", "1/3", "2/3", 0.5], ["In", "3g", 0.7462, 0, 0.5]], "relaxed_in": "r²SCAN", "before_relaxation": {"source": "a calculated one from the Materials Project", "space_group": "P-62m", "cell": {"a": 7.413, "c": 3.752}, "sites": [["Dy", "3f", 0.4122, 0, 0], ["Ni", "1a", 0, 0, 0], ["Ni", "2d", "1/3", "2/3", 0.5], ["In", "3g", 0.7464, 0, 0.5]]}}, "notes_on_the_results": {"notes": ["The formation energy is relative to hcp Dy (taken without spin, though weak 5d moments would lower it by about 20 meV per atom), ferromagnetic fcc Ni and tetragonal In.", "Learned potentials relaxed some other structures of this formula and put them higher, and DFT didn't calculate them, so one may still be lower. The nearest is in space group Pnma, and is estimated to lie about 10 meV per atom higher.", "The relaxed crystal is itself among the listed phases, one from the Materials Project, and the Materials Project or the COD lists a sample in its space group.", "No lower state came from starting with parallel spins."]}, "run_times": {"relaxation_and_ground_state": ["The learned potential PET-OMat, first guess at the structure, which DFT may not use (9 atoms): 7 s on 4 vCPUs (Intel Xeon).", "Our DFT code, r²SCAN single point, 5 runs (9 atoms): from 9 s (225 k-points, light settings) to 32 s (54 k-points, spin-polarised) on 4 vCPUs (AMD EPYC), summing to 1.7 min.", "Our DFT code, r²SCAN relaxation (9 atoms, 250 k-points, 6 steps): 31 s on 4 vCPUs (AMD EPYC).", "Our DFT code, r²SCAN relaxation (9 atoms, 637 k-points, 6 steps): 27 s on 16 vCPUs (AMD EPYC).", "Our DFT code, r²SCAN single point with band energies (9 atoms, 297 k-points, bands at 132 k-points): 16 s on 16 vCPUs (AMD EPYC).", "Together these used 21 vCPU-minutes."]}}